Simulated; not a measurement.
{"material": "amorphous Sc₀.₇Tm₀.₃O₀.₉₁N₀.₃₉ on GaN", "family": "amorphous insulators on GaN and silicon carbide", "design": {"channel": "GaN", "host": "Sc", "guest": "Tm", "share": 0.3, "nitrogen": 0.3}, "what": "one periodic stack of partly crystallised Sc₀.₇Tm₀.₃O₀.₉₁N₀.₃₉ and GaN(0001), with two interfaces", "formula": "Ga120Sc35Tm15H18N142O51", "method": "Quenched from the melt with the learned potential PET-MAD, and partly relaxed in r²SCAN (our DFT code) with the channel's inner planes held. The barriers use this stack's line-up, HSE06 edges for the channel, and dielectric-dependent PBE0 edges for the vibrating glass. The channel is two mirrored halves, whose backs are capped with hydrogen and face each other across a gap.", "check_against_measurements": {"summary": "Barriers for holes were compared with 18 photoemission values from three groups, mostly of simple oxides on GaN. A change of insulator within one group's values was 0.63 eV off, against 1.03 eV for predicting no change, but among the metal oxides alone it was hardly better than predicting no change. Barriers for electrons failed the same check (1.6 eV off, no better than no change), and oxynitrides, the interface's own dipole and the other properties are unchecked.", "properties": {"barrier for holes": {"bar": "missed, with an error in a change of 0.63 eV, where 0.5 was allowed and predicting no change gives 1.03", "least_change_taken_as_resolved": "0.65 eV"}}, "failed": {"barrier for electrons": "an error in a change of 1.63 eV, against a bar of 0.50 and 1.60 for predicting no change"}}, "known_limit": "Against 12 measured cases on GaN and SiC, ten of this method's conduction edges were within about 0.8 eV, as often high as low. MgO's was about 3 eV too low, and that of an oxide of Al and Ti 1.5 eV too high. So a change in the barrier for electrons between insulators was no better than predicting none. Where our DFT code holds a lanthanide's 4f shell in the core, it uses pslibrary's PAW files with an added f projector. That projector was set by agreement with VASP, so a repeat in VASP isn't wholly independent.", "caveats": ["The learned potential treated Tm as Lu. DFT has Tm with its 4f shell in the core, so the edges leave out any 4f levels.", "By our own rule, a cell is partly crystallised if its cations' strongest Bragg peak is over half a perfect crystal's. Glassy ones have 0.15 to 0.4 of it, and some lie between.", "The hybrid's gaps of these glasses can miss those of real films by about 2 eV either way. Silica's is 9.9 eV against a measured 8.9 (Afanas'ev and Stesmans, 2000), and MgO's barriers on GaN are 2.3 eV for holes and 0.1 for electrons, against a measured 1.2 and 2.8 (Supardan and colleagues, 2019)."], "quench_ps": 13.8, "partly_crystallised": true, "strongest_bragg_peak_of_the_cations": 0.619, "barriers_ev": {"electrons": 0.276, "holes": 0.406}, "r2scan_gap_at_one_k_point_ev": 1.6, "largest_force_left_ev_angstrom": 0.089, "structure_from_learned_potential": {"lattice_angstrom": [[9.567, 5.524, 0.0], [-9.567, 5.524, 0.0], [0.0, 0.0, 46.843]], "sites_fractional": [["Ga", 0.9942, 0.4954, 0.5994], ["Ga", 0.1587, 0.8285, 0.5993], ["Ga", 0.9967, 0.9968, 0.6002], ["Ga", 0.1616, 0.3289, 0.6], ["Ga", 0.3249, 0.6598, 0.5971], ["Ga", 0.329, 0.1655, 0.5984], ["Ga", 0.4967, 0.4957, 0.5993], ["Ga", 0.6671, 0.8309, 0.5975], ["Ga", 0.4947, 0.996, 0.597], ["Ga", 0.6609, 0.3297, 0.5989], ["Ga", 0.8298, 0.6641, 0.5978], ["Ga", 0.8321, 0.1632, 0.5983], ["N", 0.1608, 0.6631, 0.5848], ["N", 0.3279, 0.997, 0.5855], ["N", 0.1624, 0.1632, 0.5853], ["N", 0.3294, 0.4955, 0.5854], ["N", 0.4956, 0.8283, 0.5855], ["N", 0.4952, 0.3299, 0.5847], ["N", 0.6618, 0.6621, 0.5852], ["N", 0.832, 0.9982, 0.5847], ["N", 0.664, 0.1626, 0.5854], ["N", 0.8286, 0.4962, 0.5848], ["N", 0.9956, 0.8315, 0.5846], ["N", 0.9965, 0.3303, 0.5851], ["Ga", 0.1654, 0.6661, 0.5434], ["Ga", 0.3321, 0.9999, 0.5435], ["Ga", 0.1658, 0.1662, 0.5438], ["Ga", 0.3328, 0.4987, 0.5437], ["Ga", 0.4996, 0.8325, 0.5433], ["Ga", 0.4996, 0.3331, 0.5434], ["Ga", 0.666, 0.6656, 0.5434], ["Ga", 0.834, 0.0003, 0.5433], ["Ga", 0.6671, 0.1668, 0.5435], ["Ga", 0.8332, 0.4997, 0.5435], ["Ga", 0.9996, 0.8336, 0.5435], ["Ga", 0.0001, 0.3333, 0.5436], ["N", 0.0, 0.5, 0.5299], ["N", 0.1667, 0.8333, 0.5299], ["N", 0.0, 0.0, 0.5299], ["N", 0.1667, 0.3333, 0.5299], ["N", 0.3333, 0.6667, 0.5299], ["N", 0.3333, 0.1667, 0.5299], ["N", 0.5, 0.5, 0.5299], ["N", 0.6667, 0.8333, 0.5299], ["N", 0.5, 0.0, 0.5299], ["N", 0.6667, 0.3333, 0.5299], ["N", 0.8333, 0.6667, 0.5299], ["N", 0.8333, 0.1667, 0.5299], ["Ga", 0.0, 0.5, 0.4881], ["Ga", 0.1667, 0.8333, 0.4881], ["Ga", 0.0, 0.0, 0.4881], ["Ga", 0.1667, 0.3333, 0.4881], ["Ga", 0.3333, 0.6667, 0.4881], ["Ga", 0.3333, 0.1667, 0.4881], ["Ga", 0.5, 0.5, 0.4881], ["Ga", 0.6667, 0.8333, 0.4881], ["Ga", 0.5, 0.0, 0.4881], ["Ga", 0.6667, 0.3333, 0.4881], ["Ga", 0.8333, 0.6667, 0.4881], ["Ga", 0.8333, 0.1667, 0.4881], ["N", 0.1667, 0.6667, 0.4744], ["N", 0.3333, 1.0, 0.4744], ["N", 0.1667, 0.1667, 0.4744], ["N", 0.3333, 0.5, 0.4744], ["N", 0.5, 0.8333, 0.4744], ["N", 0.5, 0.3333, 0.4744], ["N", 0.6667, 0.6667, 0.4744], ["N", 0.8333, 1.0, 0.4744], ["N", 0.6667, 0.1667, 0.4744], ["N", 0.8333, 0.5, 0.4744], ["N", 0.0, 0.8333, 0.4744], ["N", 1.0, 0.3333, 0.4744], ["Ga", 0.1667, 0.6667, 0.4326], ["Ga", 0.3333, 1.0, 0.4326], ["Ga", 0.1667, 0.1667, 0.4326], ["Ga", 0.3333, 0.5, 0.4326], ["Ga", 0.5, 0.8333, 0.4326], ["Ga", 0.5, 0.3333, 0.4326], ["Ga", 0.6667, 0.6667, 0.4326], ["Ga", 0.8333, 1.0, 0.4326], ["Ga", 0.6667, 0.1667, 0.4326], ["Ga", 0.8333, 0.5, 0.4326], ["Ga", 0.0, 0.8333, 0.4326], ["Ga", 1.0, 0.3333, 0.4326], ["N", 0.0, 0.5, 0.419], ["N", 0.1667, 0.8333, 0.419], ["N", 0.0, 0.0, 0.419], ["N", 0.1667, 0.3333, 0.419], ["N", 0.3333, 0.6667, 0.419], ["N", 0.3333, 0.1667, 0.419], ["N", 0.5, 0.5, 0.419], ["N", 0.6667, 0.8333, 0.419], ["N", 0.5, 0.0, 0.419], ["N", 0.6667, 0.3333, 0.419], ["N", 0.8333, 0.6667, 0.419], ["N", 0.8333, 0.1667, 0.419], ["Ga", 0.0, 0.5, 0.3772], ["Ga", 0.1667, 0.8333, 0.3772], ["Ga", 0.0, 0.0, 0.3772], ["Ga", 0.1667, 0.3333, 0.3772], ["Ga", 0.3333, 0.6667, 0.3772], ["Ga", 0.3333, 0.1667, 0.3772], ["Ga", 0.5, 0.5, 0.3772], ["Ga", 0.6667, 0.8333, 0.3772], ["Ga", 0.5, 0.0, 0.3772], ["Ga", 0.6667, 0.3333, 0.3772], ["Ga", 0.8333, 0.6667, 0.3772], ["Ga", 0.8333, 0.1667, 0.3772], ["N", 0.1667, 0.6667, 0.3635], ["N", 0.3333, 1.0, 0.3635], ["N", 0.1667, 0.1667, 0.3635], ["N", 0.3333, 0.5, 0.3635], ["N", 0.5, 0.8333, 0.3635], ["N", 0.5, 0.3333, 0.3635], ["N", 0.6667, 0.6667, 0.3635], ["N", 0.8333, 1.0, 0.3635], ["N", 0.6667, 0.1667, 0.3635], ["N", 0.8333, 0.5, 0.3635], ["N", 0.0, 0.8333, 0.3635], ["N", 1.0, 0.3333, 0.3635], ["H", 0.3333, 1.0, 0.3418], ["H", 0.1667, 0.1667, 0.3418], ["H", 0.3333, 0.5, 0.3418], ["H", 0.5, 0.8333, 0.3418], ["H", 0.6667, 0.6667, 0.3418], ["H", 0.6667, 0.1667, 0.3418], ["H", 0.8333, 0.5, 0.3418], ["H", 0.0, 0.8333, 0.3418], ["H", 1.0, 0.3333, 0.3418], ["Ga", 0.0014, 0.5017, 0.9997], ["Ga", 0.1685, 0.8379, 0.9986], ["Ga", 0.0031, 0.0053, 0.9968], ["Ga", 0.1688, 0.3354, 0.0001], ["Ga", 0.3367, 0.6706, 0.001], ["Ga", 0.3359, 0.1699, 0.9981], ["Ga", 0.5041, 0.5014, 0.9994], ["Ga", 0.6708, 0.8369, 0.0009], ["Ga", 0.5063, 0.0045, 0.0005], ["Ga", 0.6692, 0.3324, 0.9989], ["Ga", 0.8368, 0.6664, 0.0012], ["Ga", 0.837, 0.1681, 0.0034], ["N", 0.1691, 0.6711, 0.0131], ["N", 0.3361, 0.003, 0.0125], ["N", 0.1684, 0.1687, 0.0129], ["N", 0.3366, 0.5024, 0.0131], ["N", 0.5031, 0.8356, 0.014], ["N", 0.5014, 0.3341, 0.0131], ["N", 0.6695, 0.6676, 0.0136], ["N", 0.8379, 0.9999, 0.0144], ["N", 0.6692, 0.1682, 0.0152], ["N", 0.8361, 0.5006, 0.0139], ["N", 0.0026, 0.8377, 0.0127], ["N", 0.0053, 0.3388, 0.0142], ["Ga", 0.1666, 0.6675, 0.0551], ["Ga", 0.3335, 0.0006, 0.0547], ["Ga", 0.1668, 0.1664, 0.0547], ["Ga", 0.3339, 0.5001, 0.0552], ["Ga", 0.5007, 0.834, 0.0556], ["Ga", 0.5001, 0.3331, 0.0548], ["Ga", 0.6669, 0.6664, 0.0554], ["Ga", 0.8346, 0.9994, 0.0556], ["Ga", 0.6665, 0.167, 0.056], ["Ga", 0.8335, 0.4995, 0.0554], ["Ga", 0.0007, 0.8347, 0.0548], ["Ga", 0.0013, 0.3347, 0.0557], ["N", 0.0, 0.5, 0.0691], ["N", 0.1667, 0.8333, 0.0691], ["N", 0.0, 0.0, 0.0691], ["N", 0.1667, 0.3333, 0.0691], ["N", 0.3333, 0.6667, 0.0691], ["N", 0.3333, 0.1667, 0.0691], ["N", 0.5, 0.5, 0.0691], ["N", 0.6667, 0.8333, 0.0691], ["N", 0.5, 0.0, 0.0691], ["N", 0.6667, 0.3333, 0.0691], ["N", 0.8333, 0.6667, 0.0691], ["N", 0.8333, 0.1667, 0.0691], ["Ga", 0.0, 0.5, 0.1109], ["Ga", 0.1667, 0.8333, 0.1109], ["Ga", 0.0, 0.0, 0.1109], ["Ga", 0.1667, 0.3333, 0.1109], ["Ga", 0.3333, 0.6667, 0.1109], ["Ga", 0.3333, 0.1667, 0.1109], ["Ga", 0.5, 0.5, 0.1109], ["Ga", 0.6667, 0.8333, 0.1109], ["Ga", 0.5, 0.0, 0.1109], ["Ga", 0.6667, 0.3333, 0.1109], ["Ga", 0.8333, 0.6667, 0.1109], ["Ga", 0.8333, 0.1667, 0.1109], ["N", 0.1667, 0.6667, 0.1246], ["N", 0.3333, 1.0, 0.1246], ["N", 0.1667, 0.1667, 0.1246], ["N", 0.3333, 0.5, 0.1246], ["N", 0.5, 0.8333, 0.1246], ["N", 0.5, 0.3333, 0.1246], ["N", 0.6667, 0.6667, 0.1246], ["N", 0.8333, 1.0, 0.1246], ["N", 0.6667, 0.1667, 0.1246], ["N", 0.8333, 0.5, 0.1246], ["N", 0.0, 0.8333, 0.1246], ["N", 1.0, 0.3333, 0.1246], ["Ga", 0.1667, 0.6667, 0.1663], ["Ga", 0.3333, 1.0, 0.1663], ["Ga", 0.1667, 0.1667, 0.1663], ["Ga", 0.3333, 0.5, 0.1663], ["Ga", 0.5, 0.8333, 0.1663], ["Ga", 0.5, 0.3333, 0.1663], ["Ga", 0.6667, 0.6667, 0.1663], ["Ga", 0.8333, 1.0, 0.1663], ["Ga", 0.6667, 0.1667, 0.1663], ["Ga", 0.8333, 0.5, 0.1663], ["Ga", 0.0, 0.8333, 0.1663], ["Ga", 1.0, 0.3333, 0.1663], ["N", 0.0, 0.5, 0.18], ["N", 0.1667, 0.8333, 0.18], ["N", 0.0, 0.0, 0.18], ["N", 0.1667, 0.3333, 0.18], ["N", 0.3333, 0.6667, 0.18], ["N", 0.3333, 0.1667, 0.18], ["N", 0.5, 0.5, 0.18], ["N", 0.6667, 0.8333, 0.18], ["N", 0.5, 0.0, 0.18], ["N", 0.6667, 0.3333, 0.18], ["N", 0.8333, 0.6667, 0.18], ["N", 0.8333, 0.1667, 0.18], ["Ga", 0.0, 0.5, 0.2218], ["Ga", 0.1667, 0.8333, 0.2218], ["Ga", 0.0, 0.0, 0.2218], ["Ga", 0.1667, 0.3333, 0.2218], ["Ga", 0.3333, 0.6667, 0.2218], ["Ga", 0.3333, 0.1667, 0.2218], ["Ga", 0.5, 0.5, 0.2218], ["Ga", 0.6667, 0.8333, 0.2218], ["Ga", 0.5, 0.0, 0.2218], ["Ga", 0.6667, 0.3333, 0.2218], ["Ga", 0.8333, 0.6667, 0.2218], ["Ga", 0.8333, 0.1667, 0.2218], ["N", 0.1667, 0.6667, 0.2354], ["N", 0.3333, 1.0, 0.2354], ["N", 0.1667, 0.1667, 0.2354], ["N", 0.3333, 0.5, 0.2354], ["N", 0.5, 0.8333, 0.2354], ["N", 0.5, 0.3333, 0.2354], ["N", 0.6667, 0.6667, 0.2354], ["N", 0.8333, 1.0, 0.2354], ["N", 0.6667, 0.1667, 0.2354], ["N", 0.8333, 0.5, 0.2354], ["N", 0.0, 0.8333, 0.2354], ["N", 1.0, 0.3333, 0.2354], ["H", 0.3333, 1.0, 0.2572], ["H", 0.1667, 0.1667, 0.2572], ["H", 0.3333, 0.5, 0.2572], ["H", 0.5, 0.8333, 0.2572], ["H", 0.6667, 0.6667, 0.2572], ["H", 0.6667, 0.1667, 0.2572], ["H", 0.8333, 0.5, 0.2572], ["H", 0.0, 0.8333, 0.2572], ["H", 1.0, 0.3333, 0.2572], ["N", 0.9906, 0.9917, 0.6407], ["Sc", 0.8262, 0.9869, 0.6633], ["N", 0.8436, 0.5207, 0.9072], ["O", 0.1823, 0.6911, 0.9105], ["O", 0.379, 0.5252, 0.8569], ["O", 0.3185, 0.9848, 0.7454], ["N", 0.833, 0.4884, 0.738], ["O", 0.8235, 0.3304, 0.6886], ["Tm", 0.3305, 0.4886, 0.6637], ["O", 0.4678, 0.668, 0.6928], ["N", 0.1467, 0.4775, 0.6936], ["O", 0.9965, 0.8248, 0.9069], ["O", 0.8425, 0.6289, 0.7937], ["Sc", 0.1736, 0.0242, 0.9319], ["Tm", 0.1873, 0.8572, 0.8742], ["Sc", 0.0067, 0.7868, 0.817], ["O", 0.8329, 0.8393, 0.6936], ["Sc", 0.1601, 0.3158, 0.7174], ["Sc", 0.5133, 0.1534, 0.7763], ["O", 0.9707, 0.8173, 0.7415], ["O", 0.5084, 0.3733, 0.9085], ["Tm", 0.181, 0.5168, 0.9361], ["O", 0.6646, 0.296, 0.8004], ["O", 0.0024, 0.1509, 0.693], ["Sc", 0.5005, 0.3362, 0.6638], ["Sc", 0.8062, 0.6407, 0.7169], ["Sc", 0.8129, 0.4916, 0.6566], ["O", 0.317, 0.1715, 0.9585], ["O", 0.6706, 0.4728, 0.6912], ["N", 0.4916, 0.158, 0.6919], ["O", 0.4858, 0.4806, 0.6389], ["Sc", 0.5136, 0.6869, 0.9376], ["Sc", 0.891, 0.3806, 0.8884], ["Tm", 0.494, 0.9873, 0.7172], ["O", 0.2813, 0.4773, 0.7514], ["Sc", 0.9807, 0.8225, 0.66], ["O", 0.9919, 0.6867, 0.8535], ["N", 0.2082, 0.9634, 0.8265], ["Sc", 0.6525, 0.8159, 0.7158], ["O", 0.3152, 0.6536, 0.6381], ["Sc", 0.3105, 0.8626, 0.8135], ["N", 0.1721, 0.2087, 0.9051], ["Sc", 0.623, 0.9325, 0.7732], ["O", 0.8461, 0.1697, 0.9648], ["Sc", 0.1911, 0.3304, 0.8693], ["O", 0.5113, 0.9951, 0.7983], ["O", 0.3605, 0.5195, 0.9128], ["Tm", 0.8374, 0.8248, 0.9393], ["Sc", 0.5266, 0.5246, 0.8849], ["O", 0.6303, 0.7892, 0.7975], ["Sc", 0.1448, 0.3509, 0.7836], ["O", 0.5003, 0.294, 0.7471], ["Sc", 0.9663, 0.9998, 0.7278], ["Tm", 0.3235, 0.1598, 0.721], ["O", 0.8319, 0.1557, 0.6395], ["Sc", 0.792, 0.7895, 0.7753], ["O", 0.6592, 0.6518, 0.7409], ["O", 0.6723, 0.8264, 0.9612], ["O", 0.5239, 0.0085, 0.961], ["N", 0.1494, 0.8211, 0.6395], ["Sc", 0.1456, 0.8317, 0.7242], ["Tm", 0.9952, 0.1804, 0.9345], ["O", 0.3062, 0.8192, 0.6927], ["O", 0.6332, 0.1359, 0.748], ["Sc", 0.6957, 0.1729, 0.9435], ["Sc", 0.529, 0.6232, 0.8253], ["O", 0.8316, 0.2066, 0.9094], ["Sc", 0.1541, 0.1606, 0.6609], ["O", 0.1235, 0.6479, 0.74], ["O", 0.307, 0.9902, 0.9069], ["N", 0.1546, 0.322, 0.6401], ["O", 0.8509, 0.3826, 0.8457], ["Tm", 0.3198, 0.9924, 0.6611], ["Sc", 0.8153, 0.2676, 0.8131], ["N", 0.6485, 0.3244, 0.6388], ["O", 0.1693, 0.3442, 0.9592], ["Sc", 0.9675, 0.5617, 0.7723], ["O", 0.674, 0.8428, 0.637], ["Sc", 0.6732, 0.4729, 0.9371], ["N", 0.3135, 0.3162, 0.6931], ["N", 0.2808, 0.7492, 0.849], ["N", 0.6473, 0.9724, 0.6887], ["O", 0.4869, 0.9871, 0.6377], ["Tm", 0.3062, 0.6448, 0.7234], ["Sc", 0.996, 0.3288, 0.6608], ["Tm", 0.0772, 0.553, 0.8371], ["O", 0.471, 0.7965, 0.9081], ["O", 0.024, 0.5228, 0.9599], ["N", 0.1405, 0.1816, 0.7544], ["O", 0.4916, 0.8184, 0.7426], ["Sc", 0.6797, 0.4768, 0.8169], ["O", 0.1193, 0.7035, 0.7993], ["Sc", 0.837, 0.6619, 0.8815], ["O", 0.5089, 0.5067, 0.9593], ["Tm", 0.1469, 0.0929, 0.8014], ["Tm", 0.3582, 0.8711, 0.9349], ["N", 0.7885, 0.9419, 0.7494], ["Tm", 0.5017, 0.8169, 0.6585], ["Sc", 0.6679, 0.319, 0.72], ["O", 0.9496, 0.9209, 0.8018], ["O", 0.842, 0.6602, 0.9603], ["N", 0.1029, 0.4507, 0.8779], ["Sc", 0.006, 0.6637, 0.9351], ["O", 0.8332, 0.6629, 0.6376], ["N", 0.994, 0.4031, 0.7933], ["Sc", 0.1514, 0.6586, 0.6586], ["O", 0.1505, 0.266, 0.8219], ["O", 0.1677, 0.8455, 0.9582], ["Sc", 0.3215, 0.6546, 0.8817], ["O", 0.3265, 0.1662, 0.6396], ["Tm", 0.6606, 0.1585, 0.6616], ["Sc", 0.9794, 0.498, 0.7108], ["O", 0.6773, 0.6745, 0.9102], ["N", 0.676, 0.3264, 0.9596], ["O", 0.1592, 0.9848, 0.6939], ["N", 0.6683, 0.5926, 0.8507], ["N", 0.51, 0.4722, 0.7994], ["O", 0.9848, 0.6634, 0.6895], ["N", 0.0042, 0.0123, 0.9559], ["Sc", 0.3424, 0.3347, 0.9339], ["O", 0.3448, 0.6782, 0.9605], ["Tm", 0.4784, 0.4714, 0.756], ["N", 0.9885, 0.4887, 0.64]]}, "structure_after_r2scan": {"lattice_angstrom": [[9.567, 5.524, 0.0], [-9.567, 5.524, 0.0], [0.0, 0.0, 46.843]], "sites_fractional": [["Ga", 0.9956, 0.4964, 0.5997], ["Ga", 0.1597, 0.8287, 0.5997], ["Ga", 0.9982, 0.9974, 0.6005], ["Ga", 0.1629, 0.3296, 0.6002], ["Ga", 0.3264, 0.6608, 0.5973], ["Ga", 0.3307, 0.167, 0.5986], ["Ga", 0.4984, 0.4966, 0.5994], ["Ga", 0.6694, 0.832, 0.5977], ["Ga", 0.4964, 0.9971, 0.5973], ["Ga", 0.6622, 0.3312, 0.5993], ["Ga", 0.8312, 0.6651, 0.5982], ["Ga", 0.8337, 0.1638, 0.5984], ["N", 0.1625, 0.6639, 0.5849], ["N", 0.3296, 0.9982, 0.5858], ["N", 0.164, 0.164, 0.5854], ["N", 0.3312, 0.4966, 0.5855], ["N", 0.4975, 0.8293, 0.5857], ["N", 0.4965, 0.3309, 0.5848], ["N", 0.6635, 0.6631, 0.5853], ["N", 0.8337, 0.9991, 0.5848], ["N", 0.6655, 0.1636, 0.5857], ["N", 0.8301, 0.4974, 0.5851], ["N", 0.9968, 0.832, 0.5849], ["N", 0.9976, 0.3311, 0.5852], ["Ga", 0.1655, 0.6663, 0.5435], ["Ga", 0.3321, 0.9998, 0.5437], ["Ga", 0.166, 0.1663, 0.5439], ["Ga", 0.3329, 0.4988, 0.5438], ["Ga", 0.4997, 0.8326, 0.5435], ["Ga", 0.4996, 0.3331, 0.5435], ["Ga", 0.6663, 0.6657, 0.5435], ["Ga", 0.8344, 0.0004, 0.5434], ["Ga", 0.6672, 0.167, 0.5437], ["Ga", 0.8333, 0.4998, 0.5437], ["Ga", 0.9997, 0.8336, 0.5437], ["Ga", 0.0001, 0.3335, 0.5438], ["N", 0.0, 0.5, 0.5299], ["N", 0.1667, 0.8333, 0.5299], ["N", 0.0, 0.0, 0.5299], ["N", 0.1667, 0.3333, 0.5299], ["N", 0.3333, 0.6667, 0.5299], ["N", 0.3333, 0.1667, 0.5299], ["N", 0.5, 0.5, 0.5299], ["N", 0.6667, 0.8333, 0.5299], ["N", 0.5, 0.0, 0.5299], ["N", 0.6667, 0.3333, 0.5299], ["N", 0.8333, 0.6667, 0.5299], ["N", 0.8333, 0.1667, 0.5299], ["Ga", 0.0, 0.5, 0.4881], ["Ga", 0.1667, 0.8333, 0.4881], ["Ga", 0.0, 0.0, 0.4881], ["Ga", 0.1667, 0.3333, 0.4881], ["Ga", 0.3333, 0.6667, 0.4881], ["Ga", 0.3333, 0.1667, 0.4881], ["Ga", 0.5, 0.5, 0.4881], ["Ga", 0.6667, 0.8333, 0.4881], ["Ga", 0.5, 0.0, 0.4881], ["Ga", 0.6667, 0.3333, 0.4881], ["Ga", 0.8333, 0.6667, 0.4881], ["Ga", 0.8333, 0.1667, 0.4881], ["N", 0.1667, 0.6667, 0.4744], ["N", 0.3333, 1.0, 0.4744], ["N", 0.1667, 0.1667, 0.4744], ["N", 0.3333, 0.5, 0.4744], ["N", 0.5, 0.8333, 0.4744], ["N", 0.5, 0.3333, 0.4744], ["N", 0.6667, 0.6667, 0.4744], ["N", 0.8333, 1.0, 0.4744], ["N", 0.6667, 0.1667, 0.4744], ["N", 0.8333, 0.5, 0.4744], ["N", 0.0, 0.8333, 0.4744], ["N", 1.0, 0.3333, 0.4744], ["Ga", 0.1667, 0.6667, 0.4326], ["Ga", 0.3333, 1.0, 0.4326], ["Ga", 0.1667, 0.1667, 0.4326], ["Ga", 0.3333, 0.5, 0.4326], ["Ga", 0.5, 0.8333, 0.4326], ["Ga", 0.5, 0.3333, 0.4326], ["Ga", 0.6667, 0.6667, 0.4326], ["Ga", 0.8333, 1.0, 0.4326], ["Ga", 0.6667, 0.1667, 0.4326], ["Ga", 0.8333, 0.5, 0.4326], ["Ga", 0.0, 0.8333, 0.4326], ["Ga", 1.0, 0.3333, 0.4326], ["N", 0.0, 0.5, 0.419], ["N", 0.1667, 0.8333, 0.419], ["N", 0.0, 0.0, 0.419], ["N", 0.1667, 0.3333, 0.419], ["N", 0.3333, 0.6667, 0.419], ["N", 0.3333, 0.1667, 0.419], ["N", 0.5, 0.5, 0.419], ["N", 0.6667, 0.8333, 0.419], ["N", 0.5, 0.0, 0.419], ["N", 0.6667, 0.3333, 0.419], ["N", 0.8333, 0.6667, 0.419], ["N", 0.8333, 0.1667, 0.419], ["Ga", 0.0, 0.5, 0.3772], ["Ga", 0.1667, 0.8333, 0.3772], ["Ga", 0.0, 0.0, 0.3772], ["Ga", 0.1667, 0.3333, 0.3772], ["Ga", 0.3333, 0.6667, 0.3772], ["Ga", 0.3333, 0.1667, 0.3772], ["Ga", 0.5, 0.5, 0.3772], ["Ga", 0.6667, 0.8333, 0.3772], ["Ga", 0.5, 0.0, 0.3772], ["Ga", 0.6667, 0.3333, 0.3772], ["Ga", 0.8333, 0.6667, 0.3772], ["Ga", 0.8333, 0.1667, 0.3772], ["N", 0.1667, 0.6667, 0.3635], ["N", 0.3333, 1.0, 0.3635], ["N", 0.1667, 0.1667, 0.3635], ["N", 0.3333, 0.5, 0.3635], ["N", 0.5, 0.8333, 0.3635], ["N", 0.5, 0.3333, 0.3635], ["N", 0.6667, 0.6667, 0.3635], ["N", 0.8333, 1.0, 0.3635], ["N", 0.6667, 0.1667, 0.3635], ["N", 0.8333, 0.5, 0.3635], ["N", 0.0, 0.8333, 0.3635], ["N", 1.0, 0.3333, 0.3635], ["H", 0.3333, 1.0, 0.3418], ["H", 0.1667, 0.1667, 0.3418], ["H", 0.3333, 0.5, 0.3418], ["H", 0.5, 0.8333, 0.3418], ["H", 0.6667, 0.6667, 0.3418], ["H", 0.6667, 0.1667, 0.3418], ["H", 0.8333, 0.5, 0.3418], ["H", 0.0, 0.8333, 0.3418], ["H", 1.0, 0.3333, 0.3418], ["Ga", 0.0015, 0.5023, 0.9998], ["Ga", 0.1681, 0.8382, 0.9989], ["Ga", 0.0021, 0.0055, 0.9971], ["Ga", 0.1684, 0.3355, 0.0], ["Ga", 0.336, 0.6704, 0.0008], ["Ga", 0.335, 0.1701, 0.9984], ["Ga", 0.5035, 0.5016, 0.9996], ["Ga", 0.67, 0.8368, 0.001], ["Ga", 0.5061, 0.0048, 0.0008], ["Ga", 0.6686, 0.3336, 0.9992], ["Ga", 0.8365, 0.6667, 0.0013], ["Ga", 0.8364, 0.1687, 0.0036], ["N", 0.1693, 0.6716, 0.0132], ["N", 0.3359, 0.0034, 0.0126], ["N", 0.1679, 0.1691, 0.0131], ["N", 0.3361, 0.5027, 0.0131], ["N", 0.5025, 0.8354, 0.014], ["N", 0.5005, 0.3345, 0.0133], ["N", 0.6693, 0.6677, 0.0137], ["N", 0.8367, 0.0003, 0.0144], ["N", 0.669, 0.1689, 0.0152], ["N", 0.8365, 0.5014, 0.0141], ["N", 0.0023, 0.8378, 0.0129], ["N", 0.0054, 0.3393, 0.0142], ["Ga", 0.1667, 0.6676, 0.0551], ["Ga", 0.3335, 0.0007, 0.0548], ["Ga", 0.1665, 0.1665, 0.0548], ["Ga", 0.3338, 0.5, 0.0551], ["Ga", 0.5005, 0.8339, 0.0556], ["Ga", 0.4998, 0.3331, 0.0549], ["Ga", 0.6668, 0.6664, 0.0554], ["Ga", 0.8344, 0.9995, 0.0556], ["Ga", 0.6665, 0.1672, 0.056], ["Ga", 0.8336, 0.4997, 0.0554], ["Ga", 0.0006, 0.8347, 0.0548], ["Ga", 0.0015, 0.335, 0.0557], ["N", 0.0, 0.5, 0.0691], ["N", 0.1667, 0.8333, 0.0691], ["N", 0.0, 0.0, 0.0691], ["N", 0.1667, 0.3333, 0.0691], ["N", 0.3333, 0.6667, 0.0691], ["N", 0.3333, 0.1667, 0.0691], ["N", 0.5, 0.5, 0.0691], ["N", 0.6667, 0.8333, 0.0691], ["N", 0.5, 0.0, 0.0691], ["N", 0.6667, 0.3333, 0.0691], ["N", 0.8333, 0.6667, 0.0691], ["N", 0.8333, 0.1667, 0.0691], ["Ga", 0.0, 0.5, 0.1109], ["Ga", 0.1667, 0.8333, 0.1109], ["Ga", 0.0, 0.0, 0.1109], ["Ga", 0.1667, 0.3333, 0.1109], ["Ga", 0.3333, 0.6667, 0.1109], ["Ga", 0.3333, 0.1667, 0.1109], ["Ga", 0.5, 0.5, 0.1109], ["Ga", 0.6667, 0.8333, 0.1109], ["Ga", 0.5, 0.0, 0.1109], ["Ga", 0.6667, 0.3333, 0.1109], ["Ga", 0.8333, 0.6667, 0.1109], ["Ga", 0.8333, 0.1667, 0.1109], ["N", 0.1667, 0.6667, 0.1246], ["N", 0.3333, 1.0, 0.1246], ["N", 0.1667, 0.1667, 0.1246], ["N", 0.3333, 0.5, 0.1246], ["N", 0.5, 0.8333, 0.1246], ["N", 0.5, 0.3333, 0.1246], ["N", 0.6667, 0.6667, 0.1246], ["N", 0.8333, 1.0, 0.1246], ["N", 0.6667, 0.1667, 0.1246], ["N", 0.8333, 0.5, 0.1246], ["N", 0.0, 0.8333, 0.1246], ["N", 1.0, 0.3333, 0.1246], ["Ga", 0.1667, 0.6667, 0.1663], ["Ga", 0.3333, 1.0, 0.1663], ["Ga", 0.1667, 0.1667, 0.1663], ["Ga", 0.3333, 0.5, 0.1663], ["Ga", 0.5, 0.8333, 0.1663], ["Ga", 0.5, 0.3333, 0.1663], ["Ga", 0.6667, 0.6667, 0.1663], ["Ga", 0.8333, 1.0, 0.1663], ["Ga", 0.6667, 0.1667, 0.1663], ["Ga", 0.8333, 0.5, 0.1663], ["Ga", 0.0, 0.8333, 0.1663], ["Ga", 1.0, 0.3333, 0.1663], ["N", 0.0, 0.5, 0.18], ["N", 0.1667, 0.8333, 0.18], ["N", 0.0, 0.0, 0.18], ["N", 0.1667, 0.3333, 0.18], ["N", 0.3333, 0.6667, 0.18], ["N", 0.3333, 0.1667, 0.18], ["N", 0.5, 0.5, 0.18], ["N", 0.6667, 0.8333, 0.18], ["N", 0.5, 0.0, 0.18], ["N", 0.6667, 0.3333, 0.18], ["N", 0.8333, 0.6667, 0.18], ["N", 0.8333, 0.1667, 0.18], ["Ga", 0.0, 0.5, 0.2218], ["Ga", 0.1667, 0.8333, 0.2218], ["Ga", 0.0, 0.0, 0.2218], ["Ga", 0.1667, 0.3333, 0.2218], ["Ga", 0.3333, 0.6667, 0.2218], ["Ga", 0.3333, 0.1667, 0.2218], ["Ga", 0.5, 0.5, 0.2218], ["Ga", 0.6667, 0.8333, 0.2218], ["Ga", 0.5, 0.0, 0.2218], ["Ga", 0.6667, 0.3333, 0.2218], ["Ga", 0.8333, 0.6667, 0.2218], ["Ga", 0.8333, 0.1667, 0.2218], ["N", 0.1667, 0.6667, 0.2354], ["N", 0.3333, 1.0, 0.2354], ["N", 0.1667, 0.1667, 0.2354], ["N", 0.3333, 0.5, 0.2354], ["N", 0.5, 0.8333, 0.2354], ["N", 0.5, 0.3333, 0.2354], ["N", 0.6667, 0.6667, 0.2354], ["N", 0.8333, 1.0, 0.2354], ["N", 0.6667, 0.1667, 0.2354], ["N", 0.8333, 0.5, 0.2354], ["N", 0.0, 0.8333, 0.2354], ["N", 1.0, 0.3333, 0.2354], ["H", 0.3333, 1.0, 0.2572], ["H", 0.1667, 0.1667, 0.2572], ["H", 0.3333, 0.5, 0.2572], ["H", 0.5, 0.8333, 0.2572], ["H", 0.6667, 0.6667, 0.2572], ["H", 0.6667, 0.1667, 0.2572], ["H", 0.8333, 0.5, 0.2572], ["H", 0.0, 0.8333, 0.2572], ["H", 1.0, 0.3333, 0.2572], ["N", 0.9937, 0.9925, 0.6409], ["Sc", 0.8296, 0.9891, 0.6637], ["N", 0.8447, 0.5214, 0.9076], ["O", 0.1829, 0.694, 0.9105], ["O", 0.377, 0.5237, 0.8567], ["O", 0.3183, 0.9852, 0.7461], ["N", 0.8324, 0.4901, 0.7386], ["O", 0.8254, 0.3329, 0.6889], ["Tm", 0.3341, 0.492, 0.6636], ["O", 0.4674, 0.6686, 0.6933], ["N", 0.1463, 0.4789, 0.6937], ["O", 0.9969, 0.8251, 0.907], ["O", 0.8439, 0.63, 0.7942], ["Sc", 0.1742, 0.0248, 0.9323], ["Tm", 0.1866, 0.8589, 0.8749], ["Sc", 0.008, 0.7878, 0.8175], ["O", 0.8351, 0.8409, 0.6941], ["Sc", 0.1587, 0.3158, 0.7173], ["Sc", 0.5162, 0.1544, 0.7763], ["O", 0.9723, 0.8188, 0.742], ["O", 0.5085, 0.3718, 0.9087], ["Tm", 0.1798, 0.5159, 0.9352], ["O", 0.6672, 0.2985, 0.8003], ["O", 0.0032, 0.1521, 0.6929], ["Sc", 0.5034, 0.3391, 0.6642], ["Sc", 0.8075, 0.6424, 0.717], ["Sc", 0.8154, 0.4946, 0.6571], ["O", 0.3162, 0.1721, 0.959], ["O", 0.6708, 0.4737, 0.6916], ["N", 0.4927, 0.1596, 0.6923], ["O", 0.4885, 0.4831, 0.6389], ["Sc", 0.5128, 0.6843, 0.9375], ["Sc", 0.8889, 0.3794, 0.8883], ["Tm", 0.4951, 0.9873, 0.7179], ["O", 0.2804, 0.4781, 0.7519], ["Sc", 0.982, 0.8235, 0.6604], ["O", 0.9911, 0.6868, 0.8539], ["N", 0.2085, 0.9632, 0.8274], ["Sc", 0.6531, 0.8152, 0.7161], ["O", 0.3158, 0.6549, 0.6381], ["Sc", 0.3118, 0.8645, 0.8138], ["N", 0.1715, 0.2082, 0.9054], ["Sc", 0.6243, 0.9317, 0.7738], ["O", 0.8448, 0.1721, 0.9651], ["Sc", 0.1897, 0.3301, 0.8694], ["O", 0.5128, 0.9963, 0.7986], ["O", 0.361, 0.5175, 0.9126], ["Tm", 0.8367, 0.8237, 0.9389], ["Sc", 0.5238, 0.5206, 0.8848], ["O", 0.6326, 0.7896, 0.7982], ["Sc", 0.1442, 0.3518, 0.7837], ["O", 0.5002, 0.2937, 0.7477], ["Sc", 0.9674, 0.0002, 0.7282], ["Tm", 0.3217, 0.1592, 0.7218], ["O", 0.8342, 0.1564, 0.6395], ["Sc", 0.7923, 0.7873, 0.7758], ["O", 0.6615, 0.6532, 0.7412], ["O", 0.6704, 0.8226, 0.9615], ["O", 0.5251, 0.0091, 0.9615], ["N", 0.1499, 0.8204, 0.6399], ["Sc", 0.1466, 0.8323, 0.7242], ["Tm", 0.9937, 0.1809, 0.9347], ["O", 0.3053, 0.8197, 0.6935], ["O", 0.6366, 0.138, 0.7483], ["Sc", 0.6945, 0.1746, 0.9439], ["Sc", 0.5291, 0.6229, 0.8256], ["O", 0.8285, 0.2067, 0.9097], ["Sc", 0.1566, 0.163, 0.6611], ["O", 0.1234, 0.649, 0.7404], ["O", 0.3082, 0.9916, 0.9075], ["N", 0.1556, 0.3229, 0.6402], ["O", 0.8499, 0.3828, 0.8458], ["Tm", 0.3211, 0.9946, 0.6613], ["Sc", 0.8154, 0.2683, 0.813], ["N", 0.6508, 0.3276, 0.6392], ["O", 0.1686, 0.3449, 0.9593], ["Sc", 0.9691, 0.5647, 0.7726], ["O", 0.6781, 0.8455, 0.637], ["Sc", 0.6731, 0.4735, 0.9373], ["N", 0.3129, 0.3168, 0.6934], ["N", 0.2816, 0.7498, 0.8492], ["N", 0.6498, 0.9731, 0.6891], ["O", 0.4892, 0.9895, 0.6379], ["Tm", 0.3065, 0.6464, 0.724], ["Sc", 0.9973, 0.3302, 0.6608], ["Tm", 0.0751, 0.5535, 0.8373], ["O", 0.4707, 0.7952, 0.9082], ["O", 0.0264, 0.5253, 0.9602], ["N", 0.1416, 0.1823, 0.754], ["O", 0.4935, 0.8177, 0.7432], ["Sc", 0.681, 0.4765, 0.8168], ["O", 0.1209, 0.7063, 0.7999], ["Sc", 0.8364, 0.6609, 0.8816], ["O", 0.5076, 0.5055, 0.9596], ["Tm", 0.148, 0.0928, 0.8013], ["Tm", 0.3595, 0.871, 0.935], ["N", 0.7901, 0.9428, 0.75], ["Tm", 0.5047, 0.8188, 0.6584], ["Sc", 0.6686, 0.32, 0.7206], ["O", 0.9511, 0.9213, 0.802], ["O", 0.842, 0.6605, 0.9606], ["N", 0.1021, 0.4503, 0.8789], ["Sc", 0.0074, 0.6654, 0.9355], ["O", 0.835, 0.6646, 0.6378], ["N", 0.9952, 0.4056, 0.7935], ["Sc", 0.1528, 0.6591, 0.6592], ["O", 0.1468, 0.2644, 0.8219], ["O", 0.1689, 0.8466, 0.9585], ["Sc", 0.3222, 0.6549, 0.8813], ["O", 0.3279, 0.1686, 0.6396], ["Tm", 0.6646, 0.1612, 0.6619], ["Sc", 0.9798, 0.4984, 0.7115], ["O", 0.6749, 0.6712, 0.91], ["N", 0.6751, 0.3281, 0.9601], ["O", 0.1594, 0.9846, 0.6941], ["N", 0.6674, 0.5906, 0.8508], ["N", 0.5112, 0.4736, 0.7994], ["O", 0.9841, 0.6621, 0.6899], ["N", 0.0032, 0.0124, 0.9563], ["Sc", 0.3425, 0.3344, 0.934], ["O", 0.3445, 0.6774, 0.9603], ["Tm", 0.4789, 0.4725, 0.7555], ["N", 0.9896, 0.4899, 0.6402]]}, "definitions": "The barrier for holes is the channel's valence edge less the insulator's, and that for electrons is the insulator's conduction edge less the channel's. By our own rule, the glass's valence edge passes over one filled level for every 20 anions, which in oxides usually puts it 0.2 to 0.7 eV under the highest, and with nitrogen can put it further. Its conduction edge passes over up to as many empty levels that are spread over fewer than ten atoms.", "run_times": ["r²SCAN and HSE06 on the channel's crystal in our DFT code (4 atoms): 11 s on 16 vCPUs (Intel Xeon).", "melt, quench and vibrations of the glass with PET-MAD, 6 runs (106 atoms): 1,548 to 1,839 s each on 4 vCPUs (AMD EPYC).", "r²SCAN relaxation of the glass in our DFT code, 6 runs (106 atoms): 360 to 896 s each on 16 vCPUs (Intel Xeon).", "levels of the glass in our DFT code, once with HSE06 and twice with dielectric-dependent PBE0, 6 runs (106 atoms): 479 to 901 s each on 16 vCPUs (Intel Xeon).", "melt and quench of the insulator on the channel with PET-MAD, 10 runs (291 atoms): 1,025 to 1,827 s each on 16 vCPUs (AMD EPYC).", "r²SCAN relaxation of the stack in our DFT code, 10 runs (381 atoms): 615 to 1,310 s each on 16 vCPUs (Intel Xeon)."]}